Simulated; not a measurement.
{"formula": "Sc2NiGa5", "space_group": "I4/mmm", "property": "relaxed structure and formation energy", "method": {"name": "r²SCAN", "program": "dft", "known_error": "On magnetic metals in our tests, it missed measured formation enthalpies by 0.08 eV per atom and volumes by 2% on average. Its competing phases and elements may have used any of our builds. Put on one zero, their energies agreed within 0.13 meV per atom in nine of ten, but about one magnetic run in fifty ended in another state."}, "notes": ["A learned potential took the relaxation's first steps, and DFT finished it. No distortion of lower symmetry was looked for, except any that an order of spins or orbitals brings, so the crystal may be unstable against one.", "The hull is built from a list of measured and predicted phases of these elements, in the same method. Most of those were relaxed by a learned potential and then loosely by DFT, which in a few left the potential's cell as it was.", "In our tests the cohesive energies of 22 transition metals missed by 0.4 eV per atom on average, and a compound carries its elements' errors in proportion.", "The states at the Fermi level are averaged over about 0.1 eV.", "A label such as Ga1 counts that element's sites, in the structure's order.", "The formation energy is relative to hcp Sc (ferromagnetic in r²SCAN, unlike the real metal; the moments lower that metal by about 40 meV per Sc atom), ferromagnetic fcc Ni and α-Ga.", "Our list of phases has no other structure of this formula, so none was compared."], "caution": "Some of these results are doubtful; see the notes after them.", "structure": {"cell": {"a": 5.648, "c": 8.005}, "sites": [["Sc", "4c", 0, 0.5, 0], ["Ni", "2a", 0, 0, 0], ["Ga", "2b", 0, 0, 0.5], ["Ga", "8f", 0.25, 0.25, 0.25]], "relaxed_in": "r²SCAN", "before_relaxation": {"source": "a calculated one from the Alexandria database", "space_group": "I4/mmm", "cell": {"a": 5.71, "c": 8.082}, "sites": [["Sc", "4c", 0, 0.5, 0], ["Ni", "2a", 0, 0, 0], ["Ga", "2b", 0, 0, 0.5], ["Ga", "8f", 0.25, 0.25, 0.25]]}}, "values": {"formation_energy_eV_per_atom": -0.497, "energy_above_hull_meV_per_atom": 113, "cohesive_energy_eV_per_atom": 3.86, "band_gap_eV": 0.0, "states_at_fermi_level_per_eV_per_atom": 0.35, "unenhanced_sommerfeld_coefficient_mJ_per_K2_per_mol_of_atoms": 0.83, "density_g_per_cm3": 6.47, "volume_Å3_per_atom": 15.96, "magnetic_order": "antiferromagnetic", "kind_of_order_is_decided_in_this_method": false, "net_moment_μB_per_formula_unit": 0.0, "dimensions_of_bonding": 3, "is_polar": false, "nearest_neighbours_Å": {"Ga–Ga": 2.82, "Sc–Ga": 2.82, "Sc–Ni": 2.82}, "neighbours": {"Sc": "2 Ni at 2.82 Å and 10 Ga (2 at 2.82 and 8 at 2.83 Å) [cuboctahedron]", "Ni": "4 Sc at 2.82 Å and 8 Ga at 2.83 Å [cuboctahedron]", "Ga1": "4 Sc at 2.82 Å and 8 Ga at 2.83 Å [cuboctahedron]", "Ga2": "6 Ga (4 at 2.82 and 2 at 2.83 Å), 2 Ni at 2.83 Å and 4 Sc at 2.83 Å [cuboctahedron]"}, "shortest_distances_of_other_pairs_Å": {"Sc–Sc": 3.99}, "lowest_mixture_of_other_formulas": [{"formula": "Sc3NiGa5", "space_group": "P-62m", "share_of_atoms": 0.562, "formation_energy_eV_per_atom": -0.721, "structure_is_by_analogy": true}, {"formula": "ScNiGa5", "space_group": "P4/mmm", "share_of_atoms": 0.438, "formation_energy_eV_per_atom": -0.466, "structure_is_from": "the Materials Project"}], "energy_above_that_mixture_meV_per_atom": 113}, "notes_on_the_results": {"notes": ["The magnetic order is undecided, since the lowest states are too close to rank with confidence. Only some starts reach its moments, and DFT often gives such a metal moments that the real one lacks, so this one's may not be real."]}, "run_times": {"relaxation_and_ground_state": ["The learned potential PET-OMat, first guess at the structure, which DFT may not use (8 atoms): 7 s on 4 vCPUs (Intel Xeon).", "r²SCAN single point, 11 runs: from 8 s (8 atoms, 300 k-points, light settings) to 33 s (16 atoms, 150 k-points, spin-polarised, light settings) on 4 vCPUs (Intel Xeon), summing to 2.7 min.", "r²SCAN single point, 3 runs (16 atoms, spin-polarised): from 30 s (392 k-points) to 57 s (256 k-points, light settings) on 16 vCPUs (Intel Xeon), summing to 2.0 min.", "r²SCAN relaxation (8 atoms, 7×7×7 k-mesh, 5 steps): 20 s on 4 vCPUs (Intel Xeon).", "r²SCAN relaxation (8 atoms, 9×9×9 k-mesh, 4 steps): 7 s on 16 vCPUs (AMD EPYC).", "r²SCAN single point with band energies (16 atoms, 392 k-points, bands at 108 k-points, spin-polarised): 45 s on 16 vCPUs (Intel Xeon).", "Together these used 58 vCPU-minutes."]}}